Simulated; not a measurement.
{"formula": "SrTe2O6", "space_group": "P312", "property": "large polarons", "method": {"name": "r²SCAN, by Fröhlich's model and Feynman's solution of it, from the band masses, the Born charges and the vibrations at Γ", "program": "dft", "known_error": "In our tests on six simple semiconductors and halides, the electrons' coupling lay within 20% of the value that follows from measurements in five (listed by Devreese, arXiv:cond-mat/0004497) and was half of it in CuCl (whose measured phonon we took from memory), and holes, edges of d or f bands and compounds of Pb, Bi or Po weren't tested."}, "notes": ["Spin–orbit coupling is left out. Where an edge is made of the levels of Te, other than s levels, it can change that carrier's mass severalfold, and the other values change with the mass.", "Masses are in electron masses, at the polar phonons' energy from each band edge, and α is the Fröhlich coupling. The model leaves out short-range forces, which can trap a carrier whatever its α.", "Here k is in the reciprocal vectors of the cell that is given.", "The remaining notes are on the crystal's structure and ground state.", "The gap in r²SCAN is typically 20 to 30% too narrow, by our tests."], "caution": "Some of these results are doubtful; see the notes after them.", "values": {"electron_frohlich_coupling": null, "electron_polaron_binding_meV": null, "electron_polaron_mass_m_e": null, "hole_frohlich_coupling": null, "hole_polaron_binding_meV": null, "hole_polaron_mass_m_e": null, "mean_longitudinal_polar_phonon_meV": null}, "structure": {"cell": {"a": 5.53, "c": 5.237}, "sites": [["Sr", "1a", 0, 0, 0], ["Te", "1d", "1/3", "2/3", 0.5], ["Te", "1f", "2/3", "1/3", 0.5], ["O", "6l", 0.0334, 0.3884, 0.7085]], "relaxed_in": "r²SCAN", "starting_structure": "a calculated one from the Open Quantum Materials Database"}, "ground_state": {"method": "r²SCAN", "program": "dft", "energy_above_hull_meV_per_atom": 119, "magnetic_order": "none"}, "notes_on_the_results": {"notes": ["A vibration at Γ is imaginary, at 165i cm⁻¹, so the crystal would distort. That vibration's kinetic energy is 98% O.", "ε∞ is 4.09. What follows is for the undistorted crystal, and leaves out any vibration that stays imaginary with the long wave's own field. By the others, 1/ε∞ − 1/ε₀, as a mean over directions, is 0.235. The longitudinal polar modes that screen most lie between 31 and 85 meV. Of all this, only ε∞ counts as a value.", "Electrons, at A: the conductivity mass is 1.3, and α uses ⟨√m⟩² = 1.4. Summed over the polar modes, α is 4.64, and with a mean phonon of 53 meV the length √(ħ/2mω) is 7.2 Å. The polaron is bound by 261 meV, and its mass is 4.9. By direction and band, the masses run from about 0.95 to 3.7 or more, so one mass stands for them only roughly. None of these numbers for the electrons counts as a value, since the crystal would distort.", "Holes, at a point near k = (0.33, 0.33, 0.3): the conductivity mass is 2.9, and α uses ⟨√m⟩² = 3.0. Summed over the polar modes, α is 6.66, and with a mean phonon of 53 meV the length √(ħ/2mω) is 4.9 Å. The polaron is bound by 408 meV, and its mass is 32. The polaron's binding and mass are unsure, since so strongly coupled a carrier may well trap itself and hop, which a large polaron's model doesn't describe. None of these numbers for the holes counts as a value, since the crystal would distort.", "The remaining notes are on the crystal's structure and ground state.", "Another structure of this formula, one built by analogy with a form of BaTe₂O₆, in space group Cmcm, lies 58 meV per atom below the crystal."]}, "run_times": {"this_property": ["r²SCAN DFPT Γ-point phonons, permittivity and Born charges with their ground state (9 atoms, 80 k-points, further k-points of its own for the field's response): 29 s on 16 vCPUs (Intel Xeon).", "r²SCAN single point with band energies, 2 runs (9 atoms, 80 k-points): 6 s (bands at 1 k-point) and 15 s (bands at 56 k-points) on 4 vCPUs (Intel Xeon).", "r²SCAN single point with band energies (9 atoms, 80 k-points, bands at 196 k-points): 10 s on 16 vCPUs (Intel Xeon).", "Together these used 12 vCPU-minutes."]}}